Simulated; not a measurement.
{"formula": "PdZn", "space_group": "C2/m", "property": "Bader charges", "method": {"name": "r²SCAN, with Bader's analysis of the density", "program": "our DFT code", "known_error": "In our tests on over 100 crystals, our DFT code's and VASP's mean charges of an element differed by 0.01 e in the median, and by about 0.3 e at most, in perchlorates, where our DFT code's match a calculation with all the electrons."}, "notes": ["A Bader charge is not an oxidation state: in a salt it's usually smaller, and in an alloy it also counts how the atoms share the space.", "Our own script averages the atoms' charges, and gives any maximum of the density on a bond between two like atoms of a non-metal or metalloid to those atoms.", "Electrons between the atoms, as in an electride, count as an atom's unless the density has a maximum there."], "caution": "The crystal's structure or ground state is in some doubt; see the notes after the results.", "structure": {"cell": {"a": 9.387, "b": 2.857, "c": 4.398, "beta": 106.75}, "sites": [["Pd", "4i", 0.1169, 0, 0.3079], ["Zn", "4i", 0.3734, 0, 0.1868]], "relaxed_in": "r²SCAN", "starting_structure": "a calculated one from the Alexandria database"}, "values": {"mean_charges_e": {"Pd": -0.44, "Zn": 0.44}, "mean_basin_volumes_Å3": {"Pd": 16.7, "Zn": 11.6}}, "ground_state": {"method": "r²SCAN", "program": "our DFT code", "energy_above_hull_meV_per_atom": 71, "magnetic_order": "none"}, "notes_on_the_results": {"notes": ["The remaining notes are on the crystal's structure and ground state.", "The crystal lies 71 meV per atom above another structure of this formula, a measured one (COD 1538775) in space group P4/mmm."]}, "run_times": {"this_property": ["Our DFT code, r²SCAN single point with Bader charges (4 atoms, 3,888 k-points): 19 s on 16 vCPUs (Intel Xeon)."]}}